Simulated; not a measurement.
{"formula": "SmIr2Si2", "space_group": "P4/nmm", "property": "relaxed structure and formation energy", "method": {"name": "r²SCAN", "program": "our DFT code", "known_error": "On compounds of trivalent lanthanides with 4f in the core in our tests, it missed measured volumes by 1.5% and five formation enthalpies by 0.1 eV per atom on average. Its competing phases and elements may have used any of our builds. Put on one zero, their energies agreed within 0.13 meV per atom in nine of ten, but about one magnetic run in fifty ended in another state."}, "notes": ["A learned potential took the relaxation's first steps, and DFT finished it. No distortion of lower symmetry was looked for, except any that an order of spins or orbitals brings, so the crystal may be unstable against one.", "The values with spin–orbit coupling rest on a further run, with no atom moved. All the others leave it out. The coupling's change in the states at the Fermi level is from a coarse mesh of k-points, which in our tests left it up to 0.06 per eV per atom off.", "The hull is built from a list of measured and predicted phases of these elements, in the same method. Most of those were relaxed by a learned potential and then loosely by DFT, which in a few left the potential's cell as it was.", "The states at the Fermi level are averaged over about 0.1 eV.", "A label such as Ir1 counts that element's sites, in the structure's order.", "The formation energy is relative to rhombohedral Sm, fcc Ir and diamond Si.", "A real form can lie above another if it is made at high pressure or temperature. DFT can also misrank two forms, as r²SCAN puts rutile above anatase, and hcp Co above bcc.", "Sm is calculated as trivalent, with its 4f electrons held in the core, so their moment and levels are left out. Its PAW file is pslibrary's, regenerated with an added f projector that was set by agreement with VASP.", "Holding 4f in the core leaves false steps in formation energy from one lanthanide to the next. The energy above the hull mostly cancels these steps. A frozen 4f shell overstates the lanthanides' contraction.", "Its values with spin–orbit coupling are our DFT code's without it, plus the changes that VASP finds in r²SCAN, since our DFT code can't add it with our PAW files that hold 4f electrons in the core."], "structure": {"origin_choice": 2, "cell": {"a": 4.145, "c": 9.829}, "sites": [["Sm", "2c", 0.25, 0.25, 0.255], ["Ir", "2a", 0.75, 0.25, 0], ["Ir", "2c", 0.25, 0.25, 0.6274], ["Si", "2b", 0.75, 0.25, 0.5], ["Si", "2c", 0.25, 0.25, 0.8704]], "relaxed_in": "r²SCAN", "before_relaxation": {"source": "a calculated one from the Materials Project", "space_group": "P4/nmm", "origin_choice": 2, "cell": {"a": 4.156, "c": 9.812}, "sites": [["Sm", "2c", 0.25, 0.25, 0.2553], ["Ir", "2a", 0.75, 0.25, 0], ["Ir", "2c", 0.25, 0.25, 0.627], ["Si", "2b", 0.75, 0.25, 0.5], ["Si", "2c", 0.25, 0.25, 0.87]]}}, "values": {"formation_energy_eV_per_atom": -1.144, "energy_above_hull_meV_per_atom": 27, "band_gap_eV": 0.0, "states_at_fermi_level_per_eV_per_atom": 0.46, "unenhanced_sommerfeld_coefficient_mJ_per_K2_per_mol_of_atoms": 1.08, "density_g_per_cm3": 11.62, "volume_Å3_per_atom": 16.89, "magnetic_order_without_4f_moments": "none", "formation_energy_with_spin_orbit_eV_per_atom": -1.138, "band_gap_with_spin_orbit_eV": 0.0, "states_at_fermi_level_with_spin_orbit_per_eV_per_atom": 0.45, "dimensions_of_bonding": 3, "is_polar": false, "nearest_neighbours_Å": {"Ir–Si": 2.39, "Sm–Ir": 3.15}, "neighbours": {"Sm": "8 Ir (4 at 3.15 and 4 at 3.25 Å) and 8 Si at 3.18 Å [1 more Si at 3.78 Å]", "Ir1": "4 Si at 2.43 Å, 4 Ir at 2.93 Å and 4 Sm at 3.25 Å", "Ir2": "5 Si (1 at 2.39 and 4 at 2.42 Å) and 4 Sm at 3.15 Å", "Si1": "4 Ir at 2.42 Å, 4 Si at 2.93 Å and 4 Sm at 3.18 Å", "Si2": "5 Ir (1 at 2.39 and 4 at 2.43 Å) and 4 Sm at 3.18 Å [1 more Sm at 3.78 Å]"}, "lowest_mixture_of_other_formulas": [{"formula": "Sm4Ir13Si9", "space_group": "Pmmn", "share_of_atoms": 0.416, "formation_energy_eV_per_atom": -1.061, "structure_is_by_analogy": true}, {"formula": "Sm2Ir3Si5", "space_group": "Ibam", "share_of_atoms": 0.32, "formation_energy_eV_per_atom": -1.053, "structure_is_by_analogy": true}, {"formula": "Sm3Ir4Si4", "space_group": "Immm", "share_of_atoms": 0.264, "formation_energy_eV_per_atom": -1.122, "structure_is_from": "Alexandria"}], "energy_above_that_mixture_meV_per_atom": -70}, "measured": ["The measured Néel temperature is 22 K, from the specific heat, on a polycrystal (Vališka et al., arXiv:1303.1908, 2013). The calculation holds the 4f electrons of Sm in the core, and so leaves out their moments."], "notes_on_the_results": {"notes": ["The crystal lies 27 meV per atom above another structure of this formula, one from the Materials Project in space group I4/mmm. That structure has a formation energy of −1.171 eV per atom and 16.8 Å³ per atom, and is listed with 5 atoms in its primitive cell. On its own mesh of k-points, that structure's gap is zero in r²SCAN.", "The relaxed crystal is itself among the listed phases, one from the Materials Project, and the Materials Project or the COD lists a sample in its space group.", "No lower state came from starting with parallel or opposed spins."]}, "run_times": {"relaxation_and_ground_state": ["Our DFT code, r²SCAN single point, 10 runs: from 8 s (10 atoms, 196 k-points, light settings) to 31 s (20 atoms, 98 k-points, spin-polarised, light settings) on 4 vCPUs (AMD EPYC), summing to 2.6 min.", "Our DFT code, r²SCAN single point, 2 runs (20 atoms, 108 k-points, spin-polarised, light settings): 15 to 18 s each on 16 vCPUs (AMD EPYC).", "Our DFT code, r²SCAN relaxation, 2 runs (10 atoms): 9 s (576 k-points, 3 steps) and 11 s (256 k-points, 5 steps) on 16 vCPUs (AMD EPYC).", "Our DFT code, r²SCAN single point with band energies (10 atoms, 256 k-points, bands at 144 k-points): 8 s on 16 vCPUs (AMD EPYC)."]}}